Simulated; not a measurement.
{"formula": "Cs2PtAs", "space_group": "Amm2", "property": "Bader charges", "method": {"name": "r²SCAN+rVV10, with Bader's analysis of the density", "program": "our DFT code", "known_error": "In our tests on over 100 crystals, our DFT code's and VASP's mean charges of an element differed by 0.01 e in the median, and by about 0.3 e at most, in perchlorates, where our DFT code's match a calculation with all the electrons."}, "notes": ["Sites are numbered by element in the order of the structure's list, and are given only where an element's atoms differ by 0.05 e or more.", "A Bader charge is not an oxidation state: in a salt it's usually smaller, and in an alloy it also counts how the atoms share the space.", "Our own script averages the atoms' charges, and gives any maximum of the density on a bond between two like atoms of a non-metal or metalloid to those atoms.", "Electrons between the atoms, as in an electride, count as an atom's unless the density has a maximum there.", "The values leave out spin–orbit coupling.", "The remaining notes are on the crystal's structure and ground state.", "r²SCAN+rVV10 can give a metal moments that are too large, or that the real one lacks, and can choose the wrong order."], "structure": {"cell": {"a": 6.839, "b": 11.008, "c": 7.462}, "sites": [["Cs", "4d", 0, 0.1678, 0], ["Cs", "4e", 0.5, 0.1753, 0.3337], ["Pt", "4c", 0.292, 0, 0.6697], ["As", "2a", 0, 0, 0.4988], ["As", "2b", 0.5, 0, 0.9288]], "relaxed_in": "r²SCAN+rVV10", "starting_structure": "a calculated one from the Alexandria database"}, "values": {"mean_charges_e": {"Cs": 0.71, "Pt": -0.76, "As": -0.65}, "charges_of_unlike_sites_e": {"As1": -0.62, "As2": -0.69}, "mean_basin_volumes_Å3": {"Cs": 37.4, "Pt": 31.1, "As": 34.6}}, "ground_state": {"method": "r²SCAN+rVV10", "program": "our DFT code", "energy_above_hull_meV_per_atom": 0, "magnetic_order": "antiferromagnetic"}, "notes_on_the_results": {"notes": ["The remaining notes are on the crystal's structure and ground state.", "Spin–orbit coupling takes the ground state's density of states at the Fermi level from 0.31 to 0.38 per eV per atom."]}, "run_times": {"this_property": ["Our DFT code, r²SCAN+rVV10 single point with Bader charges (16 atoms, 180 k-points, spin-polarised): 3.0 min on 16 vCPUs (Intel Xeon)."]}}